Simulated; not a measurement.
{"formula": "LaOS", "space_group": "Cmce", "property": "surface energy and band edges", "of": {"face": "(1 1 0)", "termination": "La, with S at 0.20 Å beneath it as cut"}, "method": {"name": "r²SCAN on a slab, with HSE06 for the band edges that are marked so", "program": "dft", "known_error": "In our tests on ten faces, ionisation energies were on average 0.4 eV off in HSE06 and 0.8 in r²SCAN, and up to 1.1 and 1.7 too low (MgO), and seven faces' affinities 0.3 and 0.4 eV off on average, and up to 0.9 and 1.2; the surface energy is untested."}, "notes": ["The cut breaks 9.3 La–O (2.39 to 2.43 Å) and 9.3 La–S (3.18 Å) bonds per nm², for the two new faces together.", "The slab is bare and stoichiometric. A learned potential (PET-OMat) chose its cut and starting positions, from which r²SCAN relaxed it, with its middle held. A reconstruction may have been missed.", "The remaining notes are on the crystal's structure and ground state.", "The gap in r²SCAN is typically 20 to 30% too narrow, by our tests."], "values": {"surface_energy_J_per_m2": 0.97, "ionisation_energy_eV": 3.36, "electron_affinity_eV": 1.54, "ionisation_energy_hse06_eV": 3.67, "electron_affinity_hse06_eV": 1.17, "gap_at_face_eV": 1.83, "tensile_surface_stress_averaged_over_directions_N_per_m": 0.1, "outer_atoms_move_out_from_slab_middle_A": {"La": -0.29}}, "structure": {"cell": {"a": 13.271, "b": 5.95, "c": 5.945}, "sites": [["La", "8d", 0.1612, 0, 0], ["O", "8e", 0.25, 0.2442, 0.25], ["S", "8f", 0, 0.1247, 0.625]], "relaxed_in": "r²SCAN", "starting_structure": "a measured one from the Crystallography Open Database", "slab": {"atoms": 36, "thickness_A": 16.3, "surface_cell": {"a": 5.95, "b": 7.27, "gamma": 90.0}}}, "ground_state": {"method": "r²SCAN", "program": "dft", "energy_above_hull_meV_per_atom": 0, "magnetic_order": "none"}, "run_times": {"this_property": ["The learned potential PET-OMat, first guess at the structure, which DFT may not use (12 atoms): 12 s on 4 vCPUs (AMD EPYC).", "The learned potential PET-OMat, screening and relaxations of candidate slabs, 3 runs (at most 128 atoms): from 39 s (1 face) to 6.6 min (14 faces) on 16 vCPUs, summing to 8.8 min.", "r²SCAN relaxation in a fixed cell, 2 runs (cell with vacuum): 33 s (24 atoms, 9 k-points, 6 steps) and 2.1 min (48 atoms, 4 k-points, 10 steps) on 4 vCPUs.", "r²SCAN single point, 4 runs: from 6 s (12 atoms, 72 k-points) to 47 s (48 atoms, 9 k-points, cell with vacuum) on 4 vCPUs, summing to 87 s.", "r²SCAN relaxation in a fixed cell, 4 runs (cell with vacuum): from 15 s (36 atoms, 9 k-points, 4 steps) to 39 s (72 atoms, 4 k-points, 6 steps) on 16 vCPUs (AMD EPYC), summing to 92 s.", "r²SCAN single point, 4 runs (cell with vacuum): from 12 s (48 atoms, 4 k-points) to 27 s (72 atoms, 9 k-points) on 16 vCPUs (AMD EPYC), summing to 73 s.", "r²SCAN single point, 4 runs: from 10 s (12 atoms, 60 k-points) to 36 s (24 atoms, 12 k-points, cell with vacuum) on 4 vCPUs (AMD EPYC), summing to 89 s.", "r²SCAN single point with band energies, 3 runs (cell with vacuum): from 38 s (36 atoms, 12 k-points, bands at 22 k-points) to 67 s (72 atoms, 9 k-points, bands at 17 k-points) on 16 vCPUs (AMD EPYC), summing to 2.8 min.", "r²SCAN single point with band energies (12 atoms, 36 k-points, bands at 1 k-point): 7 s on 4 vCPUs (AMD EPYC).", "HSE06 single point with band energies (12 atoms, 36 k-points, bands at 2 k-points): 14 s on 16 vCPUs (AMD EPYC).", "HSE06 single point, 3 runs (cell with vacuum): from 33 s (24 atoms, 9 k-points) to 55 s (48 atoms, 4 k-points) on 16 vCPUs (AMD EPYC), summing to 2.1 min.", "Together these used 4.8 vCPU-hours.", "These runs were for 3 cuts of its faces together."]}}